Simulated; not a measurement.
{"formula": "C14H12MnN2O6", "space_group": "P2_1/c", "property": "altermagnetism and spin splitting", "method": {"name": "r²SCAN+rVV10", "program": "dft", "known_error": "Its classing of a given order agreed with a second analysis for all 137 antiferromagnets in our tests, and r²SCAN overstated the largest splitting by 40% in the one metal that we set against photoemission (Yang et al., arXiv:2405.12575)."}, "notes": ["These values belong to the calculated collinear order, which may well not be the real one, and another order would have others.", "In the calculated order, spins are opposed in all of the Mn–Mn pairs at 4.88 Å and in none at 6.69 Å. The real crystal's pattern can be another.", "The remaining notes are on the crystal's structure and ground state.", "Without a U, the gap in r²SCAN+rVV10 of a compound with moments on an open d shell can be several times too narrow.", "r²SCAN+rVV10 can choose the wrong magnetic order, or give one to a crystal that really has none."], "caution": "Some of these results are doubtful; see the notes after them.", "structure": {"cell": {"a": 14.626, "b": 6.685, "c": 7.102, "beta": 89.34}, "sites": [["N", "4e", 0.491, 0.0857, 0.9685], ["H", "4e", 0.0322, 0.639, 0.89], ["H", "4e", 0.0779, 0.623, 0.0866], ["H", "4e", 0.2034, 0.6329, 0.3066], ["H", "4e", 0.2608, 0.0048, 0.2912], ["H", "4e", 0.3634, 0.7018, 0.4037], ["H", "4e", 0.4214, 0.0744, 0.3957], ["Mn", "2a", 0, 0, 0], ["C", "4e", 0.1282, 0.2268, 0.7322], ["C", "4e", 0.2232, 0.1857, 0.7919], ["C", "4e", 0.2517, 0.5116, 0.3237], ["C", "4e", 0.2841, 0.1561, 0.317], ["C", "4e", 0.34, 0.5506, 0.3791], ["C", "4e", 0.3727, 0.1943, 0.3738], ["C", "4e", 0.4006, 0.109, 0.9068], ["O", "4e", 0.0688, 0.714, 0.9806], ["O", "4e", 0.0698, 0.083, 0.743], ["O", "4e", 0.1077, 0.1019, 0.1748]], "relaxed_in": "r²SCAN+rVV10", "starting_structure": "a measured one from the Crystallography Open Database"}, "values": {"is_altermagnet": true, "largest_spin_moment_within_a_sphere_μB": 4.18, "wave_type": "d", "mean_splitting_in_the_top_1_eV_of_filled_states_eV": 0.003, "mean_splitting_in_the_bottom_1_eV_of_empty_states_eV": 0.01, "largest_splitting_in_those_filled_states_eV": 0.019, "is_clearly_below_other_sorts_of_order": false, "best_other_order_less_best_altermagnet_meV_per_magnetic_atom": -0.2}, "ground_state": {"method": "r²SCAN+rVV10", "program": "dft", "energy_above_hull_meV_per_atom": 212, "magnetic_order": "antiferromagnetic"}, "notes_on_the_results": {"notes": ["It is an altermagnet, of d-wave type. No translation or inversion takes one spin's atoms to the other's, but a twofold screw rotation does. So the two spins' bands are split, with a sign that changes across two surfaces through Γ. Of the orders that were searched, the best that isn't an altermagnet lies within 1 meV per Mn of it, which is too close to rank. That compares the best order of each sort on the structure and k-points of the search's rougher runs, and so leaves out what each gains by relaxing. The two oppose about the same shares of the near pairs of spins, so a list of orders by those shares may show them as one. An order that alternates from cell to cell is no altermagnet. For each of the 7 distinct ways to double the cell, the one that is most like this order was also run, with no atom moved from this order's own relaxed structure. The lowest of those, which alternates across the (100) planes, lies within 1 meV per Mn of it, which is too close to rank. The energy that is given for the best other order counts the lowest of the doubled cells too.", "The splittings leave out spin–orbit coupling, and are between each band and the same band of the other spin at its k-point. A mean splitting is over a mesh of 251 k-points that is skewed to keep off the planes where symmetry allows no splitting. The largest splitting found in the top 1 eV of the filled states is 0.019 eV, between −0.29 and −0.27 eV from the valence top, at a point near k = (0.25, 0.3, 0.25). Bands are paired in order of energy, which understates a splitting where they cross. Here k is in the reciprocal axes of the conventional cell."]}, "run_times": {"this_property": ["r²SCAN+rVV10 single point with band energies (70 atoms, 60 k-points, bands at 125 k-points, spin-polarised): 1.9 min on 16 vCPUs (AMD EPYC).", "r²SCAN+rVV10 single point, 8 runs (spin-polarised): from 32 s to 54 s (both of those: 140 atoms, 16 k-points) on 16 vCPUs (AMD EPYC), summing to 5.8 min.", "Together these used 2.1 vCPU-hours."]}}